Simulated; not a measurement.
{"formula": "Na2AgSbCl8", "space_group": "P2/m", "property": "Mössbauer parameters", "of": {"nucleus": "121Sb"}, "method": {"name": "r²SCAN+rVV10", "program": "dft", "known_error": "In our tests its isomer shifts missed 16 measured ones by 0.5 mm/s on average, and its quadrupole couplings missed 83 measured ones of various elements, three of them Sb's, by 10% in the median."}, "notes": ["The parameters are for atoms at rest. Velocities are for the γ ray of 37.13 keV. The coupling is eQVzz, for the ground level's tabulated quadrupole moment Q of −543 mb (Stone, IAEA, INDC(NDS)-0833, 2021).", "The isomer shift is against InSb, from the density at the nucleus by a straight line that is fitted to the measured shifts of 16 sites. In our tests that line put InSb itself at +0.47 mm/s, and not at zero. How well it ranks similar crystals hasn't been tested.", "Spin–orbit coupling is left out, which can move the gradients at and beside Sb. In our tests it moved some heavy elements' by next to nothing, and Bi's in Bi₂Se₃ by over half.", "The remaining notes are on the crystal's structure and ground state.", "r²SCAN+rVV10 puts Cu's and Ag's filled d levels too high, so such a compound's gap is typically 1 to 2 eV too narrow, and can close."], "values": {"sites": {"Sb": {"isomer_shift_mm_per_s": 4.1, "quadrupole_coupling_mm_per_s": -1.74, "Vzz_1e21_V_per_m2": 3.98, "asymmetry": 0.02, "Vzz_axis": "towards a neighbouring Cl"}}}, "structure": {"cell": {"a": 5.917, "b": 8.562, "c": 6.244, "beta": 94.07}, "sites": [["Na", "2i", 0, 0.2322, 0], ["Ag", "1g", 0.5, 0, 0.5], ["Sb", "1h", 0.5, 0.5, 0.5], ["Cl", "2m", 0.2221, 0, 0.1998], ["Cl", "2n", 0.2545, 0.5, 0.172], ["Cl", "4o", 0.2757, 0.2989, 0.6441]], "relaxed_in": "r²SCAN+rVV10", "starting_structure": "a calculated one from the Alexandria database"}, "ground_state": {"method": "r²SCAN+rVV10", "program": "dft", "energy_above_hull_meV_per_atom": 81, "magnetic_order": "none"}, "notes_on_the_results": {"notes": ["By Löwdin's projections, Sb's valence shell holds 1.29 s and 2.14 p electrons, of which the p orbital along the axis of Vzz holds 0.71 electrons, and the two across it 0.72 each on average. These counts move charge from anions to cations, so they compare only between sites with like neighbours, and to about 0.03 electron. In our tests an imbalance of under 0.2 electron followed the gradient poorly. In a few test crystals an s electron was worth about −19 mm/s of shift, and a p electron +1."]}, "run_times": {"this_property": ["r²SCAN+rVV10 single point with electric field gradients (12 atoms, 126 k-points): 9 s on 16 vCPUs (Intel Xeon).", "r²SCAN+rVV10 single point (12 atoms, 126 k-points): 21 s on 16 vCPUs (Intel Xeon).", "Together these used 8.0 vCPU-minutes."]}}